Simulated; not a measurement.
{"formula": "CuV2(P2O7)2", "space_group": "P2_1/c", "property": "magnetic ground state among collinear orders", "method": {"name": "r²SCAN+U (U = 1 eV on V)", "program": "dft", "known_error": "On oxides and halides with a U in our tests, it told rightly whether a magnet has a net moment or is an antiferromagnet in 158 of 184, missed measured ordered moments by 0.3 μB on average, and gave an order to 10 of 11 that really have none. Its competing phases and elements may have used any of our builds. Put on one zero, their energies agreed within 0.13 meV per atom in nine of ten, but about one magnetic run in fifty ended in another state."}, "notes": ["The moments are spins alone, and a site's is that within a sphere whose radius is about 0.4 of its atom's shortest bond.", "A label such as O2 counts that element's sites, in the structure's order."], "caution": "Some of these results are doubtful; see the notes after them.", "structure": {"cell": {"a": 6.604, "b": 5.197, "c": 16.88, "beta": 111.15}, "sites": [["Cu", "2a", 0, 0, 0], ["V", "4e", 0.21, 0.2491, 0.8836], ["P", "4e", 0.1164, 0.2523, 0.6697], ["P", "4e", 0.4532, 0.232, 0.5964], ["O", "4e", 0.0132, 0.5309, 0.8828], ["O", "4e", 0.0359, -0.0067, 0.1185], ["O", "4e", 0.1251, 0.2198, 0.258], ["O", "4e", 0.2584, 0.2023, 0.0145], ["O", "4e", 0.3595, 0.2261, 0.6717], ["O", "4e", 0.375, 0.5643, 0.3817], ["O", "4e", 0.465, 0.035, 0.4092]], "relaxed_in": "r²SCAN+U (U = 1 eV on V)", "starting_structure": "a guess, made by putting other elements into another crystal's structure, and relaxing or resizing it with learned potentials"}, "values": {"magnetic_order": "ferrimagnetic", "kind_of_order_is_decided_in_this_method": true, "net_moment_μB_per_formula_unit": 3.0, "magnetisation_T": 0.13, "site_moments_μB": {"Cu": -0.68, "V": 1.52, "O2": -0.07, "O4": -0.05}, "list_of_orders": [{"order": "the ground state's order (spins opposed in all of the Cu–V pairs at 3.07 Å, all at 4.80 Å and all at 5.03 Å)", "energy_meV_per_magnetic_atom": -6.5}, {"order": "spins opposed in none of the Cu–V pairs at 3.07 Å, none at 4.80 Å and all at 5.03 Å", "energy_meV_per_magnetic_atom": -5.8}, {"order": "spins opposed in half of the Cu–V pairs at 3.07 Å, half at 4.80 Å and half at 5.03 Å", "energy_meV_per_magnetic_atom": -4.7}, {"order": "spins opposed in 3/4 of the Cu–V pairs at 3.07 Å, 3/4 at 4.80 Å and 3/4 at 5.03 Å", "energy_meV_per_magnetic_atom": -4.7}, {"order": "parallel spins", "energy_meV_per_magnetic_atom": 0}]}, "ground_state": {"method": "r²SCAN+U", "program": "dft", "energy_above_hull_meV_per_atom": 0}, "notes_on_the_results": {"notes": ["By their coarse meshes of k-points, the list's energies can be several meV off.", "Spins are opposed in all of the Cu–V pairs at 3.07 Å.", "This is the lowest state found from 20 collinear starts. The list's distances and energies, per Cu or V atom, are from rougher runs with fewer k-points, on the structure relaxed from parallel spins. With the two compared states relaxed and with the full k-points, this state lies 7.3 meV per Cu or V atom below parallel spins. The list leaves out further states, from −4.0 up.", "The electrons with a U may settle in several states, and this is the lowest that a search found in this cell.", "The crystal has moments on Cu, which has no U, and in our tests on such compounds the gap in r²SCAN+U was typically a third of HSE06's."]}}